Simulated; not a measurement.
{"formula": "C14H14N2NiO5S2", "space_group": "P-1", "property": "refractive index and optical absorption", "method": {"name": "r²SCAN+rVV10 by independent particles, moved to HSE06's gap, without excitons, local fields, phonons or spin–orbit coupling", "program": "dft", "known_error": "We have no test on magnets, and in our tests on 54 other crystals with direct gaps over 1.2 eV, it missed the refractive index measured below the gap by 3% on average."}, "notes": ["In a magnet one shift for all transitions is crude, and those within an ion's own shell, which colour many such crystals, are missing. Local fields would lower the index and the absorption most for light polarised perpendicular to its chains.", "The onsets share the error of HSE06's gap. In our tests on 44 magnetic insulators of 3d metals, HSE06 missed the measured gap, mostly an edge of absorption, by 0.7 eV on average, and was usually too wide.", "Coordinates of k are in the reciprocal axes of the conventional cell.", "The remaining notes are on the crystal's structure and ground state.", "Without a U, the gap in r²SCAN+rVV10 of a compound with moments on an open d shell can be several times too narrow.", "r²SCAN+rVV10 can choose the wrong magnetic order, or give one to a crystal that really has none."], "caution": "The crystal's structure or ground state is in some doubt; see the notes after the results.", "structure": {"cell": {"a": 8.06, "b": 10.137, "c": 10.72, "alpha": 67.05, "beta": 70.96, "gamma": 86.67}, "sites": [["N", "2i", 0.1166, 0.1223, 0.1663], ["N", "2i", 0.1347, 0.5484, 0.7286], ["H", "2i", 0.0817, 0.5086, 0.308], ["H", "2i", 0.0548, 0.3048, 0.6106], ["H", "2i", 0.12, 1.0008, 0.3714], ["H", "2i", 0.123, 0.2234, 0.9566], ["H", "2i", 0.1613, 0.0873, 0.6064], ["H", "2i", 0.1864, 0.521, 0.0343], ["H", "2i", 0.2649, 0.8018, 0.3146], ["H", "2i", 0.2615, 0.0331, 0.8806], ["H", "2i", 0.2687, 0.4241, 0.1533], ["H", "2i", 0.3478, 0.0677, 0.4773], ["H", "2i", 0.3697, 0.5856, 0.7548], ["H", "2i", 0.474, 0.9154, 0.8048], ["H", "2i", 0.4821, 0.2649, 0.1615], ["H", "2i", 0.5266, 0.409, 0.6728], ["Ni", "2i", 0.0068, 0.7111, 0.7828], ["C", "2i", 0.0528, 0.4691, 0.6876], ["C", "2i", 0.1309, 0.364, 0.641], ["C", "2i", 0.1558, 0.0047, 0.2634], ["C", "2i", 0.156, 0.1276, 0.0328], ["C", "2i", 0.2198, 0.256, 0.3936], ["C", "2i", 0.2359, 0.8928, 0.231], ["C", "2i", 0.2338, 0.0195, 0.991], ["C", "2i", 0.2597, 0.7758, 0.8356], ["C", "2i", 0.2784, 0.8989, 0.091], ["C", "2i", 0.2755, 0.1469, 0.5154], ["C", "2i", 0.3013, 0.5217, 0.7238], ["C", "2i", 0.3056, 0.3381, 0.6341], ["C", "2i", 0.3906, 0.4202, 0.6774], ["C", "2i", 0.4184, 0.8047, 0.87], ["O", "2i", 0.072, 0.221, 0.3923], ["O", "2i", 0.1357, 0.6835, 0.9314], ["O", "2i", 0.2161, 0.4226, 0.0822], ["O", "2i", 0.2577, 0.8384, 0.7098], ["O", "2i", 0.3206, 0.3645, 0.3041], ["S", "2i", 0.3878, 0.7578, 0.0561], ["S", "2i", 0.4257, 0.2145, 0.5727]], "relaxed_in": "r²SCAN+rVV10", "starting_structure": "a measured one from the Crystallography Open Database"}, "values": {"refractive_index_at_long_wavelengths": 1.79, "electronic_permittivity": 3.19, "refractive_index_at_589_nm": 1.83, "refractive_index_at_589_nm_by_polarisation": {"at 59° from a": 1.69, "at 35° from a": 1.79, "at 27° from b": 1.99}, "birefringence_at_long_wavelengths": 0.251, "birefringence_at_589_nm": 0.294, "abbe_number": 25, "onset_of_direct_absorption_at_1_per_μm_eV": 4.49, "onset_above_band_gap_eV": 0.3, "onset_of_direct_absorption_at_10_per_μm_eV": 4.73, "direct_absorption_at_589_nm_per_μm": 0, "efficiency_of_an_ideal_solar_cell_0.5_μm_thick_by_direct_absorption_percent": 0.0}, "ground_state": {"method": "r²SCAN+rVV10", "program": "dft", "energy_above_hull_meV_per_atom": 205, "magnetic_order": "antiferromagnetic", "kind_of_order_is_decided_in_this_method": false}, "notes_on_the_results": {"notes": ["Every transition is moved up by 1.27 eV, which makes the least direct gap 4.21 eV, as in HSE06. That is also its band gap, to within 0.02 eV.", "The transition across r²SCAN+rVV10's least direct gap, at a point near k = (0.27, 0.25, 0.08), is weak: its Kane energy 2|p|²/m is 0.01 eV, as a mean over polarisations. The first transition at that point whose mean Kane energy is 1 eV or more lies 2.08 eV higher.", "Some polarisation reaches 1 per μm at 4.39 eV, and at 4.60 eV all of them do, a spread of 0.21 eV. The first polarisation lies at 18° from c and the last at 38° from a, 84° apart.", "Up to 11 eV, the mean ε₂, smoothed by 0.1 eV, has peaks of 3.7 at 5.2 eV, 3.3 at 6.6 eV, 2.4 at 8.1 eV and 2.3 at 10.5 eV.", "The remaining notes are on the crystal's structure and ground state.", "The magnetic order is undecided, since the lowest states are too close to rank with confidence."]}, "run_times": {"this_property": ["HSE06 single point with band energies (76 atoms, 12 k-points, bands at 8 k-points, spin-polarised): 2.2 min on 32 vCPUs (AMD EPYC).", "r²SCAN+rVV10 single point with independent-particle optics (76 atoms, 60 k-points, 334 bands, k·p interpolation between the k-points, spin-polarised): 5.8 min on 16 vCPUs (AMD EPYC).", "r²SCAN+rVV10 single point with independent-particle optics (76 atoms, 60 k-points, 1 k-point for the optics, 116 empty bands, spin-polarised): 7.2 min on 16 vCPUs (AMD EPYC).", "Together these used 4.6 vCPU-hours."]}}